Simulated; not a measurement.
{"formula": "NdCoSi", "space_group": "P4/nmm", "property": "plasma frequency and Fermi velocity", "method": {"name": "r²SCAN", "program": "Our DFT code and BoltzTraP2 26.3.1", "known_error": "In our tests on 28 metals, its plasma frequencies missed the measured ones by 13% in the median and were mostly too high, most of all in the magnets Fe and FeSn, at 1.7 and 2.6 times the measured."}, "notes": ["BoltzTraP2 interpolated the bands from 1015 irreducible k-points. The sums over the Fermi surface are at 300 K, without spin–orbit coupling, averaged over magnetic domains. The plasma frequency is Drude's, unscreened. All electrons are taken to have one mean free path λ, which isn't calculated. Correlations that make electrons heavier are left out.", "These are the figures of the magnetic order that is given, and can change much with that order.", "The remaining notes are on the crystal's structure and ground state.", "Nd is calculated as trivalent, with its 4f electrons held in the core, so their moment and levels are left out. Its PAW file is pslibrary's, regenerated with an added f projector that was set by agreement with VASP.", "r²SCAN can give a metal moments that are too large, or that the real one lacks, and can choose the wrong order."], "caution": "The crystal's structure or ground state is in some doubt; see the notes after the results.", "values": {"plasma_frequency_eV": 2.28, "rms_fermi_velocity_1e5_m_per_s": 3.37, "resistivity_times_mean_free_path_1e-16_ohm_m2": 35.5, "lowest_plasma_frequency_eV": 1.67, "highest_plasma_frequency_eV": 2.53, "resistivity_times_mean_free_path_along_best_axis_1e-16_ohm_m2": 29.6, "resistivity_times_mean_free_path_along_worst_axis_1e-16_ohm_m2": 58.9}, "structure": {"origin_choice": 2, "cell": {"a": 4.033, "c": 7.024}, "sites": [["Nd", "2c", 0.25, 0.25, 0.31], ["Co", "2a", 0.75, 0.25, 0], ["Si", "2c", 0.25, 0.25, 0.8327]], "relaxed_in": "r²SCAN", "starting_structure": "a calculated one from the Materials Project"}, "ground_state": {"method": "r²SCAN", "program": "our DFT code", "energy_above_hull_meV_per_atom": 0, "magnetic_order_without_4f_moments": "antiferromagnetic"}, "notes_on_the_results": {"notes": ["The plasma frequency is 2.53 eV in the ab plane and 1.67 along c, with a root mean square of 2.28. On their own k-mesh, these sums have 0.33 states per eV and atom at the Fermi level.", "The resistivity times λ is 29.6 × 10⁻¹⁶ Ω m² in the ab plane and 58.9 along c, with a harmonic mean of 35.5.", "The remaining notes are on the crystal's structure and ground state.", "Learned potentials relaxed some other structures of this formula and put them higher, and DFT didn't calculate them, so one may still be lower.", "In its magnetic order, a distortion strains the crystal by up to 0.9%, which is averaged out in the structure that is given."]}, "run_times": {"this_property": ["Our DFT code, r²SCAN single point with band energies, 8 runs (12 atoms, 360 k-points, spin-polarised): from 23 s (bands at 72 k-points) to 51 s (bands at 320 k-points) on 16 vCPUs (AMD EPYC), summing to 5.1 min.", "BoltzTraP2, band interpolation and Boltzmann transport, 4 runs (12 atoms, 16 bands): from 4 s (72 irreducible k-points) to 8 s (1,015 irreducible k-points) on 4 vCPUs (Intel Xeon), summing to 21 s.", "Together these used 83 vCPU-minutes."]}}